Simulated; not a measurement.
{"material": "amorphous SiO₂/largely crystalline HfO₂ with an oxide layer of 75% In and 25% Mg", "family": "dipole layers between amorphous silica and largely crystalline hafnia", "design": {"dopant": "Mg", "codopant": "In", "share": 75}, "added_cations_1e14_per_cm2": {"In": 5.44, "Mg": 1.81}, "method": "Learned potentials made this structure. NEP89 quenched the two films, and PET-MAD relaxed them, and then, with every mass set to 25 u, melted the middle of the stack at 5000 K, held it at 3200 K for 4.5 ps, cooled it to 1400 K in 9 ps and then to 100 K, and relaxed it. r²SCAN at 500 eV (PAW, Γ point, dipole correction) then relaxed it for up to 12 steps, towards 0.12 eV/Å. Atoms tagged 0 stayed where the potentials put them, and those tagged 2 moved as one body. The undoped stacks' and crystalline oxides' values were calculated beforehand in the DFT code, with the same PAW files. A threshold shift is the vacuum step of a blank, which is the same stack with a layer of HfO₂, less this stack's.", "check_against_measurements": "This method missed its check: for six elements, differences between mean shifts were 0.32 V off, where 0.25 was allowed and predicting no change gives 0.44. That supports a large change's direction, and not its size. The other quantities are unchecked. No measured shift was compared for In.", "limits": "There is no silicon channel, gate metal or fixed charge, and the layer was put at the interface by hand. The potentials have no explicit long-range electrostatics. PET-MAD's energies favour large dipoles more than r²SCAN's do, so it probably exaggerates differences between layers. The slab's free faces can set its gap. The melt's height is fixed by an assumed volume for each oxide, which the added thickness mostly repeats.", "note": "This is one small glass. Its step scatters from glass to glass by 0.6 to 1.2 V, depending on the layer, so only the mean of many is a prediction. A state's shares are as the DFT code divides it among the atoms, and another division would give other shares.", "zero_of_the_shifts": "The blank only adds HfO₂ to HfO₂, which should shift nothing, yet its vacuum step lies 0.26 ± 0.05 V from that of the stack with no layer, for an unknown cause. So the zero of these shifts is unsure by about that much, and those from the blank were mostly more negative than the measured ones.", "threshold_shift_of_all_cells_V": {"mean": -0.276, "standard_error": 0.065, "cells": 128, "mean_from_the_stack_with_no_layer": -0.012}, "r2SCAN": {"vacuum_step_hafnia_less_silica_eV": -0.932, "slab_gap_eV": 3.016, "highest_filled_state_shares": {"Si": 0.0, "O": 0.95, "Hf": 0.05, "In": 0.0, "Mg": 0.0}, "lowest_empty_state_shares": {"Si": 0.03, "O": 0.56, "Hf": 0.04, "In": 0.36, "Mg": 0.01}, "threshold_shift_V": -0.863, "largest_force_left_eV_per_angstrom": 0.086, "dopants": {"In": {"effective_coordination_number": 4.43, "oxygen_bond_angstrom": 2.11, "share_of_its_oxygens_on_Si": 0.39, "share_of_its_oxygens_on_Hf": 0.39}, "Mg": {"effective_coordination_number": 4.81, "oxygen_bond_angstrom": 2.066, "share_of_its_oxygens_on_Si": 0.5, "share_of_its_oxygens_on_Hf": 0.3}}, "Si_O_Si_bridges": 42, "oxygens_on_one_Si": 12, "O_O_bonds": 0}, "structure_from_the_learned_potentials": {"cell_angstrom": [10.5, 10.5, 28.0], "elements": "Si O O Si O O Si O O O O O O O O O O O Si Si O Si O O O O Si Si O O Si O O Si Si O Si O Si Si O O O O Si Si O O O O O O O Si Si O O O Si Si Si O O Si O O O Si O O O Si O O O O Hf O O O O Hf O O O O Hf O O O O O O Hf O Hf O O Hf O O O O Hf Hf Hf Hf Hf O Hf Hf Hf Hf O Hf Hf Hf O Hf O O O O Hf O Hf O O O O O O O O O O Hf O O Hf O Hf O O O O O In O Mg In O O O In Mg O In In In O O O", "tags": "0010011010001101100100001001101110110010011110000110110111001001011101011112112111121122221212222122122211212111212211221112211122121222112221121111111111111111111", "positions_angstrom": [[9.808, 4.388, 5.796], [6.827, 3.411, 7.59], [9.71, 5.459, 14.128], [0.954, 9.727, 6.243], [6.502, 7.398, 5.247], [3.09, 4.462, 10.546], [2.969, 4.474, 8.938], [2.878, 5.903, 8.152], [8.621, 7.521, 9.57], [0.759, 0.532, 5.258], [5.803, 4.938, 5.799], [9.678, 7.114, 7.251], [7.874, 4.548, 12.334], [6.313, 2.527, 12.528], [9.866, 4.404, 7.41], [3.104, 8.404, 9.048], [1.549, 4.027, 12.65], [4.779, 7.23, 7.084], [6.358, 0.833, 6.231], [9.84, 1.626, 10.412], [8.28, 4.0, 5.402], [10.03, 7.358, 5.688], [0.396, 3.266, 5.303], [7.738, 0.859, 7.13], [4.883, 7.072, 9.798], [0.888, 8.255, 5.562], [6.811, 3.658, 5.993], [9.956, 6.985, 10.355], [4.663, 9.807, 10.649], [4.859, 0.7, 6.947], [10.499, 4.225, 8.867], [3.218, 7.788, 11.786], [5.247, 4.99, 12.456], [3.263, 0.778, 7.382], [5.794, 3.207, 8.907], [0.828, 1.28, 10.892], [3.914, 7.117, 8.427], [10.159, 9.804, 7.265], [6.483, 1.481, 13.755], [6.037, 6.415, 6.442], [4.265, 3.652, 8.408], [1.752, 4.124, 15.835], [5.578, 1.697, 9.594], [1.551, 3.703, 8.722], [9.222, 0.754, 13.036], [0.844, 1.93, 6.108], [7.196, 6.24, 7.601], [6.655, 10.052, 5.25], [10.175, 5.834, 5.121], [3.643, 1.522, 11.63], [9.452, 6.599, 11.825], [2.39, 1.992, 6.671], [0.03, 5.655, 9.625], [4.326, 0.853, 10.217], [7.415, 8.677, 5.644], [0.566, 8.123, 10.569], [9.744, 3.148, 9.8], [3.221, 0.908, 9.018], [9.21, 0.554, 7.777], [8.287, 7.394, 8.019], [3.577, 0.942, 13.283], [6.299, 2.237, 5.386], [8.869, 8.301, 5.0], [3.99, 8.319, 10.454], [10.222, 1.77, 7.308], [6.339, 4.009, 10.216], [8.844, 1.561, 11.686], [6.41, 4.013, 11.855], [7.6, 8.695, 7.287], [9.149, 0.574, 9.37], [2.43, 9.941, 6.911], [8.633, 5.83, 12.958], [7.526, 6.831, 13.576], [5.842, 4.511, 15.495], [7.863, 4.977, 17.46], [6.213, 9.187, 22.989], [5.83, 4.39, 17.401], [9.282, 7.948, 18.744], [2.715, 9.189, 22.991], [9.679, 0.074, 19.394], [9.897, 5.453, 19.267], [8.121, 2.128, 16.807], [2.644, 6.342, 19.166], [4.46, 6.784, 20.986], [5.404, 8.191, 14.481], [7.65, 0.26, 13.502], [4.458, 2.786, 22.562], [9.711, 6.748, 22.947], [0.961, 9.508, 21.177], [2.711, 3.934, 23.0], [9.566, 2.488, 18.346], [6.209, 1.493, 22.933], [2.6, 8.212, 15.94], [2.712, 0.124, 21.457], [0.954, 1.538, 20.977], [6.213, 0.124, 21.46], [4.457, 1.533, 20.977], [5.114, 0.604, 13.703], [9.713, 0.128, 21.463], [9.713, 9.191, 22.995], [1.521, 3.084, 18.198], [4.462, 9.506, 21.171], [7.962, 1.537, 20.981], [4.463, 8.04, 22.567], [0.746, 1.254, 18.803], [7.986, 9.615, 18.674], [0.959, 2.786, 22.567], [1.137, 9.034, 12.241], [6.206, 3.935, 22.99], [0.769, 7.212, 18.911], [7.969, 6.382, 18.84], [10.462, 4.162, 17.607], [7.964, 8.04, 22.568], [6.082, 5.511, 19.331], [6.21, 5.374, 21.466], [2.71, 5.375, 21.473], [4.608, 7.105, 18.906], [1.244, 9.007, 18.388], [0.962, 8.042, 22.572], [9.71, 1.495, 22.938], [3.484, 6.218, 14.227], [1.166, 7.713, 13.627], [2.971, 1.954, 14.382], [9.712, 5.378, 21.474], [7.965, 6.786, 20.985], [2.739, 9.664, 17.286], [8.104, 0.19, 17.058], [6.694, 7.935, 18.529], [7.962, 4.26, 21.18], [7.966, 9.509, 21.175], [4.493, 6.029, 17.218], [2.712, 6.747, 22.944], [6.259, 0.129, 19.333], [2.707, 1.493, 22.928], [0.961, 4.261, 21.185], [6.215, 6.744, 22.938], [2.735, 2.377, 16.443], [9.598, 3.412, 16.0], [4.457, 4.257, 21.175], [7.96, 2.788, 22.567], [9.709, 3.937, 22.999], [4.776, 1.371, 18.689], [2.774, 0.638, 19.261], [0.958, 6.789, 20.99], [0.645, 6.286, 16.977], [6.97, 2.056, 15.144], [4.09, 0.749, 16.904], [2.701, 6.043, 16.188], [1.444, 0.862, 16.882], [3.42, 8.277, 14.11], [0.304, 3.581, 14.236], [6.515, 2.498, 17.965], [2.733, 10.052, 13.187], [9.993, 1.684, 14.054], [3.061, 5.465, 12.36], [2.001, 2.792, 11.202], [4.118, 3.169, 17.745], [10.371, 7.245, 15.175], [5.642, 6.09, 14.288], [7.334, 8.797, 14.499], [8.84, 8.37, 15.742], [4.135, 8.875, 18.38], [9.947, 9.831, 12.813]]}, "structure_after_r2SCAN": {"cell_angstrom": [10.5, 10.5, 28.0], "elements": "Si O O Si O O Si O O O O O O O O O O O Si Si O Si O O O O Si Si O O Si O O Si Si O Si O Si Si O O O O Si Si O O O O O O O Si Si O O O Si Si Si O O Si O O O Si O O O Si O O O O Hf O O O O Hf O O O O Hf O O O O O O Hf O Hf O O Hf O O O O Hf Hf Hf Hf Hf O Hf Hf Hf Hf O Hf Hf Hf O Hf O O O O Hf O Hf O O O O O O O O O O Hf O O Hf O Hf O O O O O In O Mg In O O O In Mg O In In In O O O", "tags": "0010011010001101100100001001101110110010011110000110110111001001011101011112112111121122221212222122122211212111212211221112211122121222112221121111111111111111111", "positions_angstrom": [[9.808, 4.388, 5.796], [6.827, 3.411, 7.59], [9.581, 5.737, 14.097], [0.954, 9.727, 6.243], [6.502, 7.398, 5.247], [3.067, 4.474, 10.524], [2.974, 4.476, 8.925], [2.878, 5.903, 8.152], [8.599, 7.544, 9.558], [0.759, 0.532, 5.258], [5.803, 4.938, 5.799], [9.678, 7.114, 7.251], [7.784, 4.732, 12.308], [6.191, 2.705, 12.413], [9.866, 4.404, 7.41], [3.112, 8.431, 8.998], [1.35, 4.202, 12.477], [4.779, 7.23, 7.084], [6.358, 0.833, 6.231], [9.8, 1.656, 10.412], [8.28, 4.0, 5.402], [10.03, 7.358, 5.688], [0.396, 3.266, 5.303], [7.738, 0.859, 7.13], [4.886, 7.116, 9.788], [0.888, 8.255, 5.562], [6.811, 3.658, 5.993], [9.966, 7.07, 10.324], [4.669, 9.873, 10.599], [4.859, 0.7, 6.947], [10.529, 4.284, 8.859], [3.188, 7.891, 11.721], [5.15, 5.188, 12.324], [3.263, 0.778, 7.382], [5.799, 3.249, 8.898], [0.761, 1.196, 10.968], [3.914, 7.117, 8.427], [10.159, 9.804, 7.265], [6.369, 1.713, 13.678], [6.037, 6.415, 6.442], [4.265, 3.652, 8.408], [1.608, 4.393, 15.657], [5.603, 1.741, 9.57], [1.558, 3.722, 8.674], [9.077, 0.917, 12.996], [0.844, 1.93, 6.108], [7.196, 6.24, 7.601], [6.655, 10.052, 5.25], [10.175, 5.834, 5.121], [3.613, 1.641, 11.526], [9.455, 6.699, 11.78], [2.39, 1.992, 6.671], [0.055, 5.722, 9.606], [4.338, 0.919, 10.183], [7.415, 8.677, 5.644], [0.514, 8.274, 10.468], [9.848, 3.175, 9.815], [3.211, 0.94, 9.004], [9.21, 0.554, 7.777], [8.287, 7.394, 8.019], [3.5, 1.134, 13.181], [6.299, 2.237, 5.386], [8.869, 8.301, 5.0], [3.99, 8.385, 10.412], [10.222, 1.77, 7.308], [6.325, 4.128, 10.151], [8.746, 1.714, 11.62], [6.328, 4.204, 11.792], [7.6, 8.695, 7.287], [9.147, 0.593, 9.369], [2.43, 9.941, 6.911], [8.523, 6.047, 12.901], [7.381, 7.077, 13.392], [5.586, 4.662, 15.274], [7.704, 5.232, 17.185], [6.092, 9.465, 22.718], [5.686, 4.647, 17.182], [9.164, 8.215, 18.525], [2.594, 9.467, 22.72], [9.549, 0.346, 19.129], [9.77, 5.723, 19.007], [8.015, 2.411, 16.683], [2.53, 6.637, 18.821], [4.339, 7.062, 20.715], [5.226, 8.399, 14.33], [7.508, 0.476, 13.444], [4.337, 3.064, 22.292], [9.59, 7.026, 22.677], [0.841, 9.786, 20.906], [2.591, 4.212, 22.729], [9.472, 2.777, 18.167], [6.088, 1.771, 22.662], [2.42, 8.453, 15.727], [2.591, 0.402, 21.186], [0.833, 1.816, 20.707], [6.093, 0.402, 21.19], [4.337, 1.811, 20.706], [5.01, 0.819, 13.676], [9.592, 0.406, 21.192], [9.592, 9.469, 22.724], [1.424, 3.331, 17.982], [4.342, 9.784, 20.901], [7.841, 1.815, 20.71], [4.342, 8.318, 22.296], [0.633, 1.504, 18.555], [7.867, 9.875, 18.424], [0.838, 3.064, 22.297], [0.983, 9.404, 12.044], [6.086, 4.213, 22.719], [0.636, 7.526, 18.656], [7.85, 6.64, 18.565], [10.39, 4.436, 17.391], [7.844, 8.318, 22.297], [5.966, 5.79, 19.074], [6.089, 5.652, 21.196], [2.59, 5.653, 21.202], [4.523, 7.418, 18.641], [1.114, 9.319, 18.136], [0.842, 8.32, 22.302], [9.589, 1.773, 22.667], [3.321, 6.392, 14.09], [1.062, 8.059, 13.423], [2.844, 2.226, 14.158], [9.591, 5.656, 21.203], [7.844, 7.064, 20.714], [2.616, 9.941, 17.025], [7.977, 0.464, 16.822], [6.576, 8.196, 18.236], [7.842, 4.538, 20.909], [7.845, 9.787, 20.904], [4.441, 6.351, 16.951], [2.591, 7.025, 22.673], [6.144, 0.387, 19.074], [2.587, 1.771, 22.657], [0.84, 4.539, 20.914], [6.094, 7.022, 22.667], [2.627, 2.657, 16.24], [9.479, 3.655, 15.827], [4.336, 4.535, 20.904], [7.839, 3.066, 22.296], [9.588, 4.215, 22.729], [4.658, 1.639, 18.46], [2.656, 0.893, 19.002], [0.837, 7.067, 20.719], [0.505, 6.564, 16.766], [6.896, 2.375, 15.0], [3.965, 1.039, 16.661], [2.574, 6.301, 16.071], [1.332, 1.139, 16.625], [3.222, 8.432, 13.87], [0.132, 3.816, 14.083], [6.381, 2.776, 17.788], [2.643, 10.265, 13.05], [9.916, 1.848, 13.955], [2.931, 5.591, 12.259], [1.908, 2.845, 11.18], [3.984, 3.448, 17.561], [10.303, 7.603, 14.986], [5.488, 6.312, 14.145], [7.152, 8.999, 14.402], [8.695, 8.605, 15.6], [4.03, 9.177, 18.106], [9.738, 9.971, 12.72]]}, "run_times": ["melt and quench of 2 cells with the learned potential PET-MAD, 64 runs (163 atoms): 2,043 to 5,865 s each on 4 vCPUs (AMD EPYC, Intel Xeon).", "r²SCAN relaxation, 128 runs (163 atoms): 87 to 713 s each on 16 vCPUs (AMD EPYC, Intel Xeon).", "HSE06 single point, 4 runs (163 atoms): 634 to 851 s each on 16 vCPUs (AMD EPYC, Intel Xeon)."]}